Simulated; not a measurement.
{"formula": "Mn7SiO12", "space_group": "I4_1/acd", "property": "the elastic constants, and the bulk, shear and Young's moduli", "method": {"name": "small strains, starting from the crystal as relaxed in BLYP", "program": "our DFT code", "run_in": "BLYP", "as_run": ["Our DFT code strained the relaxed crystal, in BLYP."], "in_general": "The cell is strained slightly along each independent direction, its atoms are relaxed, and the elastic constants are read from the stresses, in the ground state's own method and magnetic order. The moduli are Hill's means for a dense polycrystal at 0 K. They say how a perfect crystal gives at first, and nothing of when it yields or breaks. Our DFT code, VASP or ABINIT gives the forces and stresses, and our own scripts fit the constants to them. Outside our DFT code they also relax the atoms, and they correct VASP's stress for its cutoff.", "caveats": ["The ground state's runs didn't search the filling of the open d or f shell, so a state of lower energy, perhaps with a gap, may have been missed."]}, "notes": ["Our DFT code strained the relaxed crystal, in BLYP."], "caution": "Some of these results are doubtful; see the notes after them.", "values": {"bulk_modulus_in_GPa": 158, "shear_modulus_in_GPa": 65, "Young's_modulus_in_GPa": 170}, "structure": {"origin_choice": 2, "cell": {"a": 9.621, "c": 18.899}, "sites": [["Mn", "8b", 0, 0.25, 0.125], ["Mn", "16c", 0, 0, 0], ["Mn", "16e", 0.0392, 0, 0.25], ["Mn", "16f", 0.2298, 0.4798, 0.125], ["Si", "8a", 0, 0.25, 0.375], ["O", "32g", 0.071, 0.1308, 0.9256], ["O", "32g", 0.0933, 0.1028, 0.6922], ["O", "32g", 0.1488, 0.064, 0.0554]], "relaxed_in": "BLYP", "starting_structure": "a measured one from the Crystallography Open Database"}, "notes_on_the_results": {"notes": ["Elastic constants in GPa (atoms relaxed under strains of about 2%, x along a and y in the plane of a and b): C₁₁ = 232, C₁₂ = 114, C₁₃ = 116, C₃₃ = 269, C₄₄ = 70.4, C₆₆ = 55.1.", "A polycrystal, by Hill's mean: bulk modulus 158 GPa, shear modulus 64.6 GPa, Young's modulus 170 GPa, Poisson's ratio 0.32.", "A strain moves atoms by up to 0.18 Å, so a constant may depend on the strain's size."]}, "run_times": {"this_calculation": ["Our DFT code, BLYP relaxation in a fixed cell for the elastic constants, 11 runs (80 atoms, 5×5×5 k-mesh, spin-polarised): from 5.0 min (1 step) to 1.8 h (10 steps) on 16 vCPUs, summing to 7.9 h.", "Our DFT code, BLYP single point for the elastic constants (80 atoms, 5×5×5 k-mesh, spin-polarised): 2.3 min on 16 vCPUs (AMD EPYC).", "Together these used 127 vCPU-hours."]}}